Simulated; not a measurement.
{"formula": "PmAg2PuO6", "space_group": "R-3", "property": "band gap", "method": {"name": "HSE06, without phonons or spin–orbit coupling", "program": "our DFT code", "known_error": "We have no test on such magnets, and in our tests on four magnetic dioxides of actinides HSE06 missed the measured gap by 0.3 eV on average."}, "notes": ["Whether the gap is direct is judged in the zone of the magnetic cell, which is twice as large as the crystal's primitive cell and folds its bands.", "Real 4f levels can lie within the gap, and absorb light below it.", "HSE06 with spin–orbit coupling isn't set up here for magnets.", "Spin–orbit coupling, which is left out, splits a partly filled f shell, and may change this gap markedly.", "The remaining notes are on the crystal's structure and ground state.", "Pm is calculated as trivalent, with its 4f electrons held in the core, so their moment and levels are left out. Its PAW file is pslibrary's, regenerated with an added f projector that was set by agreement with VASP.", "A partly filled 5f shell has several states in r²SCAN, and a calculation can end in one that is up to 0.1 eV per atom above the lowest, with another gap and another ranking of the magnetic orders.", "r²SCAN puts the filled 5f levels of plutonium too high and the empty ones too low, so the real gap may be much wider than r²SCAN's, as it was by 1.5 to 2 eV in our tests of three dioxides.", "r²SCAN can choose the wrong magnetic order, or give one to a crystal that really has none."], "caution": "The crystal's structure or ground state is in some doubt; see the notes after the results.", "structure": {"cell": {"a": 5.814, "c": 14.773}, "sites": [["Ag", "6c", 0, 0, 0.2571], ["Pm", "3a", 0, 0, 0], ["Pu", "3b", 0, 0, 0.5], ["O", "18f", 0.0328, 0.4068, 0.2456]], "relaxed_in": "r²SCAN", "starting_structure": "a calculated one from the Alexandria database"}, "values": {"band_gap_eV": 2.37, "gap_type": "indirect, but nearly direct", "least_direct_gap_eV": 2.38, "band_gap_with_spin_orbit_eV": null}, "ground_state": {"method": "r²SCAN", "program": "our DFT code", "energy_above_hull_meV_per_atom": 101, "band_gap_eV": 1.42, "magnetic_order_without_4f_moments": "antiferromagnetic"}, "notes_on_the_results": {"notes": ["The remaining notes are on the crystal's structure and ground state.", "The ground state's moments on plutonium are the spins alone, without the orbital moments that spin–orbit coupling brings. The real moments on plutonium, and their order, may be quite different, or they may vanish.", "A further run with spin–orbit coupling ended with markedly other moments than the ground state's, which may or may not be the coupling's doing."]}, "run_times": {"this_property": ["Our DFT code, HSE06 single point with band energies (20 atoms, 24 k-points, bands at 8 k-points, spin-polarised): 8.7 min on 16 vCPUs (Intel Xeon).", "Our DFT code, PBEsol+U single point, 2 runs (20 atoms, 12 k-points, spin-polarised): 22 to 24 s each on 4 vCPUs (Intel Xeon).", "Our DFT code, PBEsol+U search for the lowest filling of the orbitals (20 atoms, 12 k-points, spin-polarised, light settings): 79 s on 4 vCPUs (Intel Xeon).", "Our DFT code, HSE06 single point (20 atoms, 24 k-points, spin-polarised): 7.5 min on 16 vCPUs (Intel Xeon).", "Together these used 4.5 vCPU-hours."]}}